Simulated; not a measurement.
{"formula": "MnInHfS3", "space_group": "Cmcm", "property": "magnetic ground state among collinear orders", "method": {"name": "r²SCAN", "program": "dft", "known_error": "On metals of V to Ni other than oxides and halides in our tests, it told rightly whether a magnet has a net moment or is an antiferromagnet in 82 of 96, made strong magnets' net moments 14% too large on average, and gave moments to 13 of 22 that have no magnetic order. Its competing phases and elements may have used any of our builds. Put on one zero, their energies agreed within 0.13 meV per atom in nine of ten, but about one magnetic run in fifty ended in another state."}, "notes": ["The moments are spins alone, and a site's is that within a sphere whose radius is about 0.4 of its atom's shortest bond.", "A label such as S1 counts that element's sites, in the structure's order.", "The values with spin–orbit coupling rest on a further run, with no atom moved and the spins started along c. All the others leave it out.", "Plain r²SCAN's moments in the antiferromagnetic metals that we tested were about right where the measured ones are large, but 1 to 2 μB too high where those are about 2 μB or less. Plain r²SCAN also gives moments, small or large, to many metals that have no magnetic order.", "Without a U, r²SCAN can turn an insulating sulfide or selenide with moments into a metal, as r²SCAN did GaV₄S₈ in our tests, though most such metals had no gap in HSE06 either."], "caution": "Some of these results are doubtful; see the notes after them.", "values": {"magnetic_order": "antiferromagnetic", "kind_of_order_is_decided_in_this_method": true, "net_moment_μB_per_formula_unit": 0.0, "site_moments_μB": {"Mn": [3.77, -3.77], "Hf": [0.15, -0.15], "S1": [0.07, -0.07]}, "with_spin_orbit": {"sizes_of_spin_moments_μB": {"Mn": 3.77, "Hf": 0.15}}, "without_it_on_the_same_k_points": {"sizes_of_spin_moments_μB": {"Mn": 3.77, "Hf": 0.15}}, "list_of_orders": [{"order": "the ground state's order (spins opposed in none of the Mn–Mn pairs at 3.64 Å, none at 5.64 Å and all at 6.86 Å)", "energy_meV_per_magnetic_atom": -57}, {"order": "parallel spins", "energy_meV_per_magnetic_atom": 0}, {"order": "spins opposed in all of the Mn–Mn pairs at 3.64 Å, all at 5.64 Å and half at 6.86 Å", "energy_meV_per_magnetic_atom": 39}, {"order": "spins opposed in none of the Mn–Mn pairs at 3.64 Å, all at 5.64 Å and none at 6.86 Å", "energy_meV_per_magnetic_atom": 117}]}, "structure": {"cell": {"a": 3.637, "b": 13.741, "c": 10.045}, "sites": [["Mn", "4c", 0, 0.4069, 0.25], ["In", "4c", 0, 0.7282, 0.25], ["Hf", "4a", 0, 0, 0], ["S", "4c", 0, 0.0295, 0.25], ["S", "8f", 0, 0.37, 0.0189]], "relaxed_in": "r²SCAN", "starting_structure": "a calculated one from the Open Quantum Materials Database"}, "ground_state": {"method": "r²SCAN", "program": "dft", "energy_above_hull_meV_per_atom": 121}, "notes_on_the_results": {"notes": ["By their coarse meshes of k-points, the list's energies can be several meV off.", "The crystal's relaxation moved far from the starting structure.", "Spins are parallel out to 6.71 Å, and opposed in all of the Mn–Mn pairs at 6.86 Å and in all at 7.11 Å. The spins form (010) layers 2.6 to 4.3 Å apart, two up and two down.", "This is the lowest state found from 16 collinear starts. The list's distances and energies, per Mn, are from rougher runs with fewer k-points, on one structure close to the final one. With the two compared states relaxed and with the full k-points, this state lies 54 meV per Mn below parallel spins. The list leaves out further states, from +117 up."]}}